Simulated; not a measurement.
{"series": "Capture at the levels of N_C–O_C in diamond", "what_changes": "the charge", "about": "These values are gathered from the members' own records, and the series may have further members that aren't given here. A pair of members is compared in the methods that have both. The methods disagree on it if two put it in opposite orders, each by more than any stated margin, and it's otherwise too close to tell if one is within that margin. Signs are counted likewise. A percentage is null where the mean size is within the margin. Agreement between methods doesn't show that they're right.", "quantities": [{"quantity": "the level above the valence band, in eV", "methods_and_checks": ["DFT, in supercells of 120 to 224 sites, with the screened hybrid HSE06, r²SCAN with 1/ε∞ of exact exchange (DD-r²SCAN), the middle-range hybrid HISS and plain r²SCAN. Each has its own band edges and its own curves, along the line between the two charges' minima. A small v is a vacancy. HSE06's levels passed their lab check, missing 55 measured ones, mostly in Si, Ge and GaN, by 0.13 eV on average (10% of the gap), while HISS's and r²SCAN's failed it. HSE06's differences within a host missed by 0.14 eV, nearly their own mean size, its only three in oxides were about 0.4 eV too shallow, and no gate oxide or silicon nitride was checked."], "members": [{"member": "(+1/0)", "note": "Its own record has further notes.", "HSE06": 2.43, "DD-r²SCAN": 2.4, "HISS": 2.73, "r²SCAN": 1.81}, {"member": "(0/-1)", "note": "Its own record has further notes.", "HSE06": 4.33, "DD-r²SCAN": 4.55, "HISS": 4.87, "r²SCAN": 3.78}], "agreement": {"margin": 0.03, "all methods": {"on_each_member's_sign": {"agree": 2, "disagree": 0}, "on_each_pair's_order": {"agree": 1, "disagree": 0}}, "DD-r²SCAN against HSE06": {"on_each_member's_sign": {"agree": 2, "disagree": 0}, "on_each_pair's_order": {"agree": 1, "disagree": 0}, "mean_difference": 0.095, "mean_absolute_difference_as_percent_of_the_mean_size": 3.7, "mean_absolute_difference_in_changes_between_members_as_percent_of_their_mean_size": 13.2}, "HISS against HSE06": {"on_each_member's_sign": {"agree": 2, "disagree": 0}, "on_each_pair's_order": {"agree": 1, "disagree": 0}, "mean_difference": 0.42, "mean_absolute_difference_as_percent_of_the_mean_size": 12.4, "mean_absolute_difference_in_changes_between_members_as_percent_of_their_mean_size": 12.6}, "r²SCAN against HSE06": {"on_each_member's_sign": {"agree": 2, "disagree": 0}, "on_each_pair's_order": {"agree": 1, "disagree": 0}, "mean_difference": -0.585, "mean_absolute_difference_as_percent_of_the_mean_size": 17.3, "mean_absolute_difference_in_changes_between_members_as_percent_of_their_mean_size": 3.7}}}, {"quantity": "the mean of the two charges' relaxation energies, in eV", "methods_and_checks": ["DFT, in supercells of 120 to 224 sites, with the screened hybrid HSE06, r²SCAN with 1/ε∞ of exact exchange (DD-r²SCAN), the middle-range hybrid HISS and plain r²SCAN. Each has its own band edges and its own curves, along the line between the two charges' minima. A small v is a vacancy. These missed their lab check: 20 in HSE06, mostly in GaN, were too large by 0.17 eV on average (53% of their mean), as an offset and not a factor, though changes within a host were good to 28%."], "members": [{"member": "(+1/0)", "note": "Its own record has further notes.", "HSE06": 1.18, "DD-r²SCAN": 1.22, "HISS": 1.45, "r²SCAN": 1.02}, {"member": "(0/-1)", "note": "Its own record has further notes.", "HSE06": 0.25, "DD-r²SCAN": 0.26, "HISS": 0.3, "r²SCAN": 0.21}], "agreement": {"margin": 0.03, "all methods": {"on_each_member's_sign": {"agree": 2, "disagree": 0}, "on_each_pair's_order": {"agree": 1, "disagree": 0}}, "DD-r²SCAN against HSE06": {"on_each_member's_sign": {"agree": 2, "disagree": 0}, "on_each_pair's_order": {"agree": 1, "disagree": 0}, "mean_difference": 0.025, "mean_absolute_difference_as_percent_of_the_mean_size": 3.5, "mean_absolute_difference_in_changes_between_members_as_percent_of_their_mean_size": 3.2}, "HISS against HSE06": {"on_each_member's_sign": {"agree": 2, "disagree": 0}, "on_each_pair's_order": {"agree": 1, "disagree": 0}, "mean_difference": 0.16, "mean_absolute_difference_as_percent_of_the_mean_size": 22.4, "mean_absolute_difference_in_changes_between_members_as_percent_of_their_mean_size": 23.7}, "r²SCAN against HSE06": {"on_each_member's_sign": {"agree": 2, "disagree": 0}, "on_each_pair's_order": {"agree": 1, "disagree": 0}, "mean_difference": -0.1, "mean_absolute_difference_as_percent_of_the_mean_size": 14.0, "mean_absolute_difference_in_changes_between_members_as_percent_of_their_mean_size": 12.9}}}]}